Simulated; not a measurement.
{"formula": "CaGa2Te4", "space_group": "I422", "property": "relaxed structure and formation energy", "method": {"name": "r²SCAN+rVV10", "program": "dft"}, "notes": ["A learned potential took the relaxation's first steps, and DFT finished it. No distortion of lower symmetry was looked for, except any that an order of spins or orbitals brings, so the crystal may be unstable against one.", "The values with spin–orbit coupling rest on a further run, with no atom moved. All the others leave it out.", "The hull is built from a list of measured and predicted phases of these elements, in the same method. Most of those were relaxed by a learned potential and then loosely by DFT, which in a few left the potential's cell as it was.", "The formation energy is relative to fcc Ca, α-Ga and trigonal Te.", "With spin–orbit coupling a gap in r²SCAN+rVV10 is usually too narrow, so it needn't be nearer the real one than the gap without."], "caution": "Some of these results are doubtful; see the notes after them.", "structure": {"cell": {"a": 8.061, "c": 6.657}, "sites": [["Ca", "2a", 0, 0, 0], ["Ga", "4c", 0, 0.5, 0], ["Te", "8j", 0.179, 0.679, 0.25]], "relaxed_in": "r²SCAN+rVV10", "before_relaxation": {"source": "a calculated one from the Alexandria database", "space_group": "I422", "cell": {"a": 8.149, "c": 6.715}, "sites": [["Ca", "2a", 0, 0, 0], ["Ga", "4c", 0, 0.5, 0], ["Te", "8j", 0.1804, 0.6804, 0.25]]}}, "values": {"formation_energy_eV_per_atom": -0.785, "energy_above_hull_meV_per_atom": 40, "cohesive_energy_eV_per_atom": 3.4, "band_gap_eV": 0.41, "gap_is_direct": false, "least_direct_gap_eV": 0.68, "density_g_per_cm3": 5.3, "volume_Å3_per_atom": 30.9, "magnetic_order": "none", "formation_energy_with_spin_orbit_eV_per_atom": -0.778, "band_gap_with_spin_orbit_eV": 0.25, "least_direct_gap_with_spin_orbit_eV": 0.69, "dimensions_of_bonding": 3, "is_polar": false, "nearest_neighbours_Å": {"Ga–Te": 2.63, "Ca–Te": 3.4}, "neighbours": {"Ca": "8 Te at 3.40 Å", "Ga": "4 Te at 2.63 Å [GaTe₄ tetrahedron, angles 102 to 114°]", "Te": "2 Ga at 2.63 Å (78° apart) and 2 Ca at 3.40 Å"}, "shortest_distances_of_other_pairs_Å": {"Ga–Ga": 3.33}, "lowest_mixture_of_other_formulas": [{"formula": "CaGa6Te10", "space_group": "C2", "share_of_atoms": 0.809, "formation_energy_eV_per_atom": -0.566, "structure_is_from": "the Materials Project"}, {"formula": "CaTe", "space_group": "Fm-3m", "share_of_atoms": 0.191, "formation_energy_eV_per_atom": -1.927, "structure_is_from": "the Materials Project"}], "energy_above_that_mixture_meV_per_atom": 40}, "notes_on_the_results": {"notes": ["With a gap as narrow as this crystal's, r²SCAN+rVV10 can put the wrong valley lowest, as it does in Ge.", "Through its 8 Te, Ca shares edges with 4 Ga, and corners with 8 Ca and 8 Ga. Through its 4 Te, Ga shares edges with 2 Ca and 2 Ga, and corners with 4 Ca.", "Another structure of this formula, one built by analogy with a form of SrGa₂Te₄, in space group Cccm, lies 18 meV per atom below the crystal. That structure has a formation energy of −0.803 eV per atom and 31.1 Å³ per atom, and is listed with 14 atoms in its primitive cell. On its own mesh of k-points, that structure's gap is 0.6 eV in r²SCAN+rVV10 (a full calculation, which looks between those k-points, may find it up to 1 eV narrower, or closed).", "The relaxed crystal is itself among the listed phases, one built by analogy with a form of BaGa₂Te₄.", "No moments survive from a start with parallel spins.", "The band gap is indirect, from Γ to the zone-boundary point k = (1, 0, 0). The least direct gap lies at the zone-boundary point k = (1, 0, 0). Here k is in the reciprocal axes of the conventional cell.", "In r²SCAN+rVV10, a gap as narrow as this crystal's is often half the real one, or less."], "on_the_method": {"known_error": "On compounds with a large volume per atom in our tests, it missed measured formation enthalpies by 0.06 eV per atom and volumes by 1.7% on average. Its competing phases and elements may have used any of our builds. Put on one zero, their energies agreed within 0.13 meV per atom in nine of ten, but about one magnetic run in fifty ended in another state."}}, "run_times": {"relaxation_and_ground_state": ["The learned potential PET-MAD, first guess at the structure, which DFT may not use (7 atoms): 13 s on 4 vCPUs (AMD EPYC).", "r²SCAN+rVV10 single point, 3 runs (7 atoms): from 11 s (45 k-points, spin-polarised) to 13 s (63 k-points) on 4 vCPUs, summing to 35 s.", "r²SCAN+rVV10 relaxation (7 atoms, 45 k-points, 5 steps): 14 s on 4 vCPUs (Intel Xeon).", "r²SCAN+rVV10 single point with band energies, 2 runs (7 atoms, 5×5×5 k-mesh): 15 s (bands at 14 k-points) and 27 s (bands at 59 k-points) on 4 vCPUs (AMD EPYC).", "r²SCAN+rVV10+SOC single point with band energies, 2 runs (7 atoms, 63 k-points): 10 s (bands at 9 k-points) and 20 s (with a search for the band edges over many further k-points) on 16 vCPUs (AMD EPYC).", "Together these used 15 vCPU-minutes."]}}